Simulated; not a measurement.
{"formula": "LiTl2AgSe2", "space_group": "Ibam", "property": "band gap", "method": {"name": "HSE06, without phonons or spin–orbit coupling, but for the values that name the coupling", "program": "dft", "known_error": "In our tests on 80 compounds of Cu or Ag, HSE06 missed the measured gap by 0.35 eV on average, and was usually too narrow."}, "notes": ["HSE06's band edges were sought on its k-mesh, at points where the ground state's bands lie at or near their edges, and where its own levels pointed to a narrower gap. So a place that symmetry doesn't fix is usually taken from those bands, and is only rough.", "The change that spin–orbit coupling makes to the gap is from HSE06 made self-consistent with it.", "Coordinates of k are in the reciprocal axes of the conventional cell."], "values": {"band_gap_eV": 1.21, "gap_type": "indirect", "valence_top_at": "near k = (0, 0.5, 0.33)", "conduction_bottom_at": "near k = (0.29, 0, 0)", "least_direct_gap_eV": 1.45, "least_direct_gap_at": "near k = (0.31, 0, 0)", "band_gap_with_spin_orbit_eV": 1.1, "least_direct_gap_with_spin_orbit_eV": 1.33}, "structure": {"cell": {"a": 6.045, "b": 16.041, "c": 6.005}, "sites": [["Li", "4a", 0, 0, 0.25], ["Tl", "8j", 0.2314, 0.3252, 0], ["Ag", "4b", 0.5, 0, 0.25], ["Se", "8j", 0.2268, 0.0994, 0]], "relaxed_in": "r²SCAN+rVV10", "starting_structure": "a calculated one from the Alexandria database"}, "ground_state": {"method": "r²SCAN+rVV10", "program": "dft", "energy_above_hull_meV_per_atom": 15, "band_gap_eV": 0.95, "band_gap_with_spin_orbit_eV": 0.85, "magnetic_order": "none"}, "run_times": {"this_property": ["HSE06 single point with band energies, 2 runs (12 atoms): 25 s (15 k-points, bands at 3 k-points) and 63 s (64 k-points, bands at 11 k-points) on 16 vCPUs (Intel Xeon).", "HSE06+SOC single point with band energies (12 atoms, 15 k-points, bands at 3 k-points): 79 s on 32 vCPUs (Intel Xeon).", "Together these used 66 vCPU-minutes."]}}